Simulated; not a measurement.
{"title": "Ru dissolved in NiAl", "series": ["Guests in NiAl, on the Al site", "Guests in NiAl, on the Ni site", "Ru in intermetallic compounds, on a host atom's site"], "method": "Plane-wave PAW DFT in our DFT code, in a neutral periodic cell of the ideal crystal, of fixed size, at 0 K, with no zero-point energy or spin–orbit coupling. The learned potential PET-OMat-S 1.0 proposed starting structures, and gives none of the values. r²SCAN relaxed them with quicker settings: a 2×2×2 k-mesh, a smearing of 0.2 eV, coarser grids, larger cores for a host's late metals, and plane waves that fade out around 390 eV. r²SCAN's energies are single points at those structures, on a 6×6×6 mesh (interpolated from a coarser one) with that cutoff at 510 eV and a search for lower electronic and magnetic states, and are extrapolated from a smearing of 0.1 eV to none. PBEsol, RPBE and optB86b-vdW gave single points on the coarse mesh, with spin only where r²SCAN has moments and with those structures stretched to each one's own lattice, and take r²SCAN's correction for the mesh.", "definitions": "A solution energy is that of putting one guest atom in the crystal, and is positive where that costs energy. The guest comes from hexagonal close-packed Ru. A removed host atom goes to a reservoir at either of two limits. Each is where the host meets that pure element (face-centred cubic Ni; face-centred cubic Al) or, if that comes first, where the other element's vacancies cost nothing. Each method has its own limits, which are named as in r²SCAN. These are outer bounds, which ignore antisites, the host's other compounds and any that the guest would form. A relaxation volume is by how much the defect would swell a free crystal, from the cell's pressure. The strain energy is roughly what that swelling would take off the solution energy, and hasn't been taken off. A route's highest saddle includes the making of any vacancy, and so is its activation energy in equilibrium, along its easiest direction. Routes and sites that aren't listed aren't compared, and may be lower.", "known_errors": "These solution energies haven't been checked against measurements. In compounds, activation energies were on average 51% off the measured ones, and 9 of 10 were too high. That misses our mark for the values. In tests, a final mesh 1.6 times as dense moved 9 solution energies by 0.03 eV on average (0.9% of their size, and 0.06 eV at most). Cells of twice the size moved 15 solution energies by 0.05 eV on average (1.4% of their size, and 0.19 eV at most). VASP in our DFT code's place moved 9 solution energies by 0.01 eV on average (0.3% of their size, and 0.03 eV at most).", "doubts": ["Some of these results are doubtful; see the notes after them."], "host": {"name": "NiAl", "structure": "CsCl type", "space_group": "Pm-3m (221)", "r²SCAN lattice constants, Å": [2.864, 2.864, 2.864], "r²SCAN bulk modulus, GPa": 176, "supercell": "108 sites, at least 12.15 Å from their images", "formation energy, eV per atom": {"r²SCAN": -0.67, "PBEsol": -0.67, "RPBE": -0.64, "optB86b-vdW": -0.66}, "r²SCAN mean Bader charges, e": {"Ni": -1.94, "Al": 1.94}, "r²SCAN chemical potentials, in eV from the pure elements'": {"Ni-rich": {"Ni": 0.0, "Al": -1.34}, "Al-rich (where Ni vacancies cost nothing)": {"Ni": -1.06, "Al": -0.29}}}, "sites": {"on the Ni site": {"solution energy, eV": {"against pure Ni": {"r²SCAN": -0.09, "PBEsol": 0.12, "RPBE": 0.0, "optB86b-vdW": 0.08}, "Ni-rich": {"r²SCAN": -0.09, "PBEsol": 0.12, "RPBE": 0.0, "optB86b-vdW": 0.08}, "Al-rich (where Ni vacancies cost nothing)": {"r²SCAN": -1.14, "PBEsol": -1.0, "RPBE": -1.04, "optB86b-vdW": -0.99}}, "agreement": "r²SCAN, PBEsol, RPBE and optB86b-vdW put its value against pure Ni from -0.09 to 0.12 eV, a spread of 233% of r²SCAN's value, and differ on its sign.", "in r²SCAN": {"guest's nearest atoms' distances, Å": {"Al": [2.51, 2.51, 2.51, 2.51, 2.51, 2.51, 2.51, 2.51], "Ni": [2.86, 2.86, 2.86, 2.86, 2.86, 2.87]}, "guest's Bader charge, e": -3.16, "guest's Bader volume, Å³": 24.6, "guest's moment, μB": 0.0, "relaxation volume, Å³": 3.7, "those distances in the perfect crystal, Å": {"Al": [2.48, 2.48, 2.48, 2.48, 2.48, 2.48, 2.48, 2.48], "Ni": [2.86, 2.86, 2.86, 2.86, 2.86, 2.86]}, "guest's distance from the site, Å": 0.0, "largest move of a host atom, Å": 0.03, "strain energy of the fixed cell, eV": 0.01, "atoms around the guest (x y z from it, Å)": "Al -1.45 -1.45 -1.45; Al 1.45 -1.45 -1.45; Al 1.45 1.45 1.45; Al -1.45 1.45 -1.45; Al -1.45 1.45 1.45; Al -1.45 -1.45 1.45; Al 1.45 -1.45 1.45; Al 1.45 1.45 -1.45; Ni 0.00 0.00 -2.86; Ni -2.86 0.00 0.00; Ni 2.86 0.00 0.00; Ni 0.00 0.00 2.86; Ni 0.00 2.86 0.00; Ni 0.00 -2.87 0.00"}}, "on the Al site": {"solution energy, eV": {"against pure Al": {"r²SCAN": 2.23, "PBEsol": 2.16, "RPBE": 1.99, "optB86b-vdW": 2.09}, "Ni-rich": {"r²SCAN": 0.89, "PBEsol": 0.81, "RPBE": 0.72, "optB86b-vdW": 0.78}, "Al-rich (where Ni vacancies cost nothing)": {"r²SCAN": 1.94, "PBEsol": 1.93, "RPBE": 1.76, "optB86b-vdW": 1.84}}, "agreement": "r²SCAN, PBEsol, RPBE and optB86b-vdW put its value against pure Al from 1.99 to 2.23 eV, a spread of 11% of r²SCAN's value.", "in r²SCAN": {"guest's nearest atoms' distances, Å": {"Ni": [2.56, 2.56, 2.56, 2.56, 2.56, 2.56, 2.56, 2.56], "Al": [2.78, 2.78, 2.79, 2.79, 2.79, 2.79]}, "guest's Bader charge, e": -0.87, "guest's Bader volume, Å³": 17.2, "guest's moment, μB": 0.0, "relaxation volume, Å³": 1.6, "those distances in the perfect crystal, Å": {"Ni": [2.48, 2.48, 2.48, 2.48, 2.48, 2.48, 2.48, 2.48], "Al": [2.86, 2.86, 2.86, 2.86, 2.86, 2.86]}, "guest's distance from the site, Å": 0.0, "largest move of a host atom, Å": 0.08, "strain energy of the fixed cell, eV": 0.0, "atoms around the guest (x y z from it, Å)": "Ni 1.48 1.48 1.48; Ni -1.48 -1.48 1.48; Ni -1.48 -1.48 -1.48; Ni 1.48 -1.48 1.48; Ni 1.48 -1.48 -1.48; Ni -1.48 1.48 1.48; Ni 1.49 1.48 -1.47; Ni -1.48 1.48 -1.48; Al 0.00 0.00 -2.78; Al 0.00 0.00 2.78; Al 0.00 2.79 0.00; Al 0.00 -2.79 0.00; Al -2.79 0.00 0.00; Al 2.79 0.00 0.00"}}}, "compared": {"Ni-rich": {"lowest of these sites": {"r²SCAN": "Ni site", "PBEsol": "Ni site", "RPBE": "Ni site", "optB86b-vdW": "Ni site"}, "each route's highest saddle over the guest on its lowest site, eV": {"by Ni vacancies": {"r²SCAN": 4.59, "PBEsol": 4.51, "RPBE": 4.19, "optB86b-vdW": 4.32}, "by Al vacancies": {"r²SCAN": 3.87, "PBEsol": 3.44, "RPBE": 3.14, "optB86b-vdW": 3.2}}, "lowest of these routes": {"r²SCAN": "by Al vacancies", "PBEsol": "by Al vacancies", "RPBE": "by Al vacancies", "optB86b-vdW": "by Al vacancies"}}, "Al-rich (where Ni vacancies cost nothing)": {"lowest of these sites": {"r²SCAN": "Ni site", "PBEsol": "Ni site", "RPBE": "Ni site", "optB86b-vdW": "Ni site"}, "each route's highest saddle over the guest on its lowest site, or in a pair with a vacancy where that lies lower, eV": {"by Ni vacancies": {"r²SCAN": 3.59, "PBEsol": 3.44, "RPBE": 3.19, "optB86b-vdW": 3.3}, "by Al vacancies": {"r²SCAN": 7.09, "PBEsol": 6.84, "RPBE": 6.3, "optB86b-vdW": 6.44}}, "such a pair's depth under the lowest site, with its vacancy paid for and with no clusters, eV": {"on Ni sites": {"r²SCAN": 0.05, "PBEsol": 0.05, "RPBE": 0.04, "optB86b-vdW": 0.04}}, "lowest of these routes": {"r²SCAN": "by Ni vacancies", "PBEsol": "by Ni vacancies", "RPBE": "by Ni vacancies", "optB86b-vdW": "by Ni vacancies"}}}, "notes_on_the_results": {"doubts": ["The route by Al vacancies has doubts, which its own record lists."]}, "run_times": ["r²SCAN relaxation of the perfect supercell, in our DFT code (108 atoms): 32 s on 16 vCPUs (AMD EPYC).", "r²SCAN single points at the full cutoff, on the fine mesh with a search for lower electronic states, and on the coarse mesh, in our DFT code, 3 runs (108 atoms): 1,017 to 1,982 s each on 16 vCPUs (AMD EPYC).", "single points in PBEsol, RPBE, optB86b-vdW, in our DFT code, 3 runs (108 atoms): 93 to 109 s each on 8 vCPUs (AMD EPYC).", "relaxations of a reference crystal or molecule in each functional, in our DFT code, 8 runs (1 to 4 atoms): 4 to 18 s each on 8 vCPUs (AMD EPYC).", "a search for single sites' forms with the learned potential PET-OMat-S 1.0, which only proposes structures, 2 runs (108 atoms): 31 to 42 s each on 4 vCPUs (Intel Xeon).", "r²SCAN relaxations of one site, in our DFT code, 2 runs (108 atoms): 81 to 88 s each on 8 vCPUs (AMD EPYC)."]}